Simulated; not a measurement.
{"fragment": "CHCHCHCHCCHC", "formula": "C7H5", "face": "Rh(111)", "about": "Part of a network of reactions for the thermal atomic layer deposition of Rh on itself. The slab was cut from the crystal at rev-vdW-DF2's lattice (a = 3.811 Å), and is 6.6 Å thick, with its lowest 50% of atoms held. In rev-vdW-DF2's tests of this slab with Cl, CO and an adatom, a finer k-mesh than the energies' moved an energy of adsorption by up to 0.01 eV (0.6%), a wider cell (where the site was the same) by 0.04 eV (2.1%), and more held layers by 0.06 eV (3.0%), where the percentages are of those energies' mean size. The clean slab has no moment in rev-vdW-DF2, but r²SCAN+rVV10 has a magnetic state that is 3 meV an atom lower, which isn't used.", "method": "Plane-wave PAW DFT. rev-vdW-DF2 made the structures and vibrations, from starts that learned potentials proposed, and r²SCAN+rVV10, optB88-vdW and RPBE are single points on those structures. optB88-vdW is close kin to rev-vdW-DF2, so their agreement shows little, and RPBE has no dispersion, so it binds large fragments too weakly. A star marks what is adsorbed. Each fragment is alone in its cell on a clean face, where a film that grows is crowded and rough. Energies are electronic, with no zero-point energy unless they say so. The slab is Rh64, with its lowest 32 atoms held, in a cell of 1.01 nm² by 22.5 Å, with a dipole correction. Its k-mesh is 2×2 shifted for structures and 3×3 shifted for energies, which are extrapolated from a Gaussian smearing of 0.2 eV. Each energy had a search for lower electronic states. rev-vdW-DF2's also tested for a magnet, and the other methods have spin only where it found one. Free molecules and solids were relaxed in rev-vdW-DF2 too, in cells and meshes of their own, and each method has one cutoff for them and the slab. Atoms count as bonded within 1.22 times the sum of their covalent radii plus 0.1 Å, and hollows of different stacking aren't told apart. Wavenumbers are with the slab held still, so by the reduced mass the stretch of a bond to one of its atoms is too low, by up to about half where that atom is much the lighter.", "search": "The learned potential PET-MAD relaxed 112 starts, which were made by docking it at random sites. It then tried 96 changes to the lowest. Another learned potential relaxed 144 more starts. DFT relaxed 2 of the proposed structures.", "known_errors": ["Against 9 binding energies of H, O and small molecules on Ru, Rh and Ir, derived from measurements, the mean absolute error was 0.33 eV (29% of the mean size) in rev-vdW-DF2, 0.49 (43%) in r²SCAN+rVV10, 0.33 (29%) in optB88-vdW and 0.29 (25%) in RPBE. In rev-vdW-DF2, all of them were too strong. RPBE's error is mostly that of NH₃ and two alkanes, which it binds too weakly or not at all. In rev-vdW-DF2, 7 differences between them of over 0.2 eV (0.61 on average) were 25% off, and 100% had the right sign. So rev-vdW-DF2 missed our pass mark (0.2 eV and 25%, with differences under 50% off and 85% right in sign). Trends between faces are barely tested. No measured case had a halogen, a precursor or a large ligand, or was on Mo or a compound.", "A random 75 early fragments were searched again, about three times as hard and from another seed. In rev-vdW-DF2 that found a state over 0.1 eV lower (3% of a mean formation energy) in 6 of them, by at most 0.8 eV. The larger ones among them had had about 50 to 65 starts on PET-MAD, where later ones have 112."], "first_starts_that_became_something_else_on_PET-MAD": {"cyclo[C(CHC)CHCHCHCH]*": 6, "CHCCHCHCCHC* + H*": 4, "cyclo[CCHCCHCHCHCH]*": 3, "cyclo[CCH(C)CHCHCHCH]*": 2, "others": 7}, "formation_energy_eV": {"reaction": "7 CH4(g) → CHCHCHCHCCHC* + 11.5 H2(g)", "rev-vdW-DF2": 6.32, "r²SCAN+rVV10": 6.95, "optB88-vdW": 6.56, "RPBE": 9.04, "range": "2.72 eV, 38% of their mean size (0.63 eV without RPBE)", "signs": "agree"}, "in_rev-vdW-DF2": {"bonded": "C to 3 Rh; C to 1 Rh (×4); C to 2 Rh (×2)", "bonds_to_the_slab_Å": {"C1–Rh(s)": [1.96, 1.98, 2.06], "C2–Rh(s)": [2.18], "C4–Rh(s)": [2.02, 2.23], "C5–Rh(s)": [2.15], "C7–Rh(s)": [2.31], "C9–Rh(s)": [2.15], "C11–Rh(s)": [2.02, 2.06]}, "own_bonds_Å": {"C1–C2": 1.44, "C2–C4": 1.44, "C4–C5": 1.46, "C5–C7": 1.46, "C7–C9": 1.43, "C9–C11": 1.46}, "bader_charge_e": -0.69, "bader_charges_e": {"C1": -0.33, "C2": -0.05, "C4": -0.17, "C5": -0.07, "C7": -0.06, "C9": -0.07, "C11": -0.21}, "work_function_eV": {"clean": 5.43, "with_it": 4.49}, "d_band_centre_of_the_bonded_atoms_when_clean_eV": -1.77, "largest_move_of_a_slab_atom_Å": 0.22, "wavenumbers_cm-1": "148 198 271 297 329 399 425 441 463 479 505 536 556 592 689 755 788 802 824 892 921 991 1047 1097 1105 1152 1159 1267 1319 1347 1377 2950 2991 3005 3013 3066", "poses_and_their_eV_above_it_on_the_structures_mesh": [["C to 3 Rh; C to 1 Rh (×4); C to 2 Rh (×2)", 0.0], ["C to 3 Rh (×2); C to 1 Rh (×4); C to 2 Rh", 0.11]], "structure_Å": "C1 0.00 0.00 1.26; C2 -1.11 -0.34 2.11; H3 -1.02 -1.06 2.93; C4 -2.39 0.15 1.67; C5 -3.69 -0.34 2.10; H6 -3.74 -1.24 2.73; C7 -4.83 0.57 2.22; H8 -5.71 0.16 2.71; C9 -4.72 2.00 2.13; H10 -5.47 2.58 2.68; C11 -3.50 2.67 1.68; H12 -2.88 3.19 2.42; Rh(s) -1.36 -0.94 0.03; Rh(s) 1.39 -0.88 0.15; Rh(s) 0.05 1.54 0.06; Rh(s) -2.62 1.53 0.21; Rh(s) -4.06 -0.91 0.06; Rh(s) -5.41 1.44 0.16; Rh(s) -4.00 3.80 0.08"}, "run_times": ["a search for a fragment's poses with the learned potential PET-MAD (76 atoms): 562 s on 16 vCPUs (AMD EPYC).", "relaxations with a learned potential, and not DFT (76 atoms): 16 s on one shared H100.", "rev-vdW-DF2 relaxation of a slab, 3 runs (64 to 76 atoms): 27 to 102 s each on 16 vCPUs (AMD EPYC, Intel Xeon).", "rev-vdW-DF2 single point on a slab, with a search for lower electronic states, 3 runs (64 to 76 atoms): 21 to 278 s each on 16 vCPUs (AMD EPYC).", "r²SCAN+rVV10 single point on a slab, with a search for lower electronic states, 2 runs (64 to 76 atoms): 103 to 222 s each on 16 vCPUs (AMD EPYC, Intel Xeon).", "optB88-vdW single point on a slab, with a search for lower electronic states, 2 runs (64 to 76 atoms): 43 to 71 s each on 16 vCPUs (AMD EPYC).", "RPBE single point on a slab, with a search for lower electronic states, 2 runs (64 to 76 atoms): 26 to 52 s each on 16 vCPUs (AMD EPYC).", "rev-vdW-DF2 force constants of an adsorbate by finite differences in the DFT code, 2 runs (76 atoms): 759 to 1,203 s each on 16 vCPUs (AMD EPYC, Intel Xeon)."]}